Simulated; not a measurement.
{"formula": "Ba2Bi3", "space_group": "P4/mbm", "property": "optical response and colour of a metal", "method": {"name": "r²SCAN+rVV10", "program": "dft", "known_error": "In our tests on 21 metals, its reflectance near 633 nm missed the measured one by 4 percentage points in the median, but by 19 to 28 in copper, TiN and AuAl₂, and in an earlier test by 38 in VN."}, "notes": ["The spectrum is that of independent particles, without local fields or spin–orbit coupling. The free electrons' damping isn't calculated, but taken as 0.1 eV. The transitions between bands are smeared by 0.1 eV, and their lifetimes, which would smooth peaks and dips, are left out.", "A reflectance is a flat surface's at normal incidence, and the colour is that of its mirror reflection in daylight. They and ε are means over polarisations. The film is free-standing and has that mean ε, and the sunlight is AM1.5G. The sphere is far smaller than the wavelength, and a value for a range is a mean over photon energy. The dip is the lowest clear local minimum from 390 to 750 nm, and its place is only rough.", "The lowest plasmon is taken as the first energy at which ε₁ rises through zero with an ε₂ under 2, or under 5 if that zero is sharp. The strongest peak of energy loss can lie far higher. Over 8 eV ε₁ often grazes zero, so the plasmon can be many eV wide, and another zero could have counted. Its energy hasn't been tested against measurement."], "caution": "The crystal's structure or ground state is in some doubt; see the notes after the results.", "values": {"unscreened_plasma_energy_of_free_electrons_eV": 3.23, "least_unscreened_plasma_energy_over_polarisations_eV": 2.63, "polarisation_of_plasmon_and_onset": "across c", "lowest_plasmon_eV": 10.23, "interband_onset_eV": null, "reflectance_percent": {"450 nm": 43, "550 nm": 42, "633 nm": 51, "650 nm": 52}, "permittivity_at_633_nm": {"ε1": -0.8, "ε2": 13}, "dip_in_reflectance": {"wavelength_nm": 480, "reflectance_percent": 41}, "interband_ε2": {"0.5 eV": 18, "0.75 eV": 24, "1 eV": 30, "1.25 eV": 18, "1.5 eV": 15, "2 eV": 12, "3 eV": 11, "5 eV": 4.3}, "plasmonic_quality_−ε1/ε2_at_633_nm": 0.06, "colour_CIELAB": {"L*": 72, "a*": 6, "b*": 1, "C*": 6}, "sunlight_absorbed_by_an_opaque_piece_percent": 51, "daylight_through_a_10_nm_film_percent": 38, "width_of_hyperbolic_range_eV": 0.0, "absorption_of_a_small_sphere_in_water_um2_per_um3": {"400 to 700 nm": 16, "700 to 1350 nm": 5.1}, "mean_interband_ε2_from_800_to_2500_nm": 21}, "structure": {"cell": {"a": 8.676, "c": 5.102}, "sites": [["Ba", "4g", 0.176, 0.676, 0], ["Bi", "2b", 0, 0, 0.5], ["Bi", "4h", 0.3724, 0.8724, 0.5]], "relaxed_in": "r²SCAN+rVV10", "starting_structure": "a calculated one from the Alexandria database"}, "ground_state": {"method": "r²SCAN+rVV10", "program": "dft", "energy_above_hull_meV_per_atom": 57, "magnetic_order": "none"}, "notes_on_the_results": {"notes": ["The free electrons' plasma energy is 3.23 eV (3.5 across c and 2.6 along c). The plasmon is given for light polarised across c, where the crystal conducts best. That polarisation's ε₁ first rises through zero at 0.58 eV, but with an ε₂ of 33 that is too damped to count as a plasmon. The lowest zero that is sharp, or has little loss, is the plasmon at 10.23 eV.", "Up to 8 eV, the mean ε₂ of the transitions between bands has local peaks of 31 at 0.9 eV and 5.8 at 5.8 eV. For light polarised across c, the ε₂ of the transitions between bands is already over 1 at 0.3 eV, the lowest energy that is looked at, so no onset is given. A clear window, in which it stays under 1 just above the plasmon, is looked for only where the plasmon lies under 5 eV.", "At 633 nm, by axis, ε is −6.5 + 15i across c and 11 + 8.4i along c. Depending on the polarisation, it reflects 59% across c and 35% along c, a contrast of 24 points.", "Between 0.5 and 5 eV, a small sphere of it in water absorbs with its most prominent peak at 4.88 eV, where its cross-section for each volume is 119 μm² per μm³ and ε is −3.1 + 3.3i for the polarisation that absorbs most. The sphere's plasmon needs ε₁ near −3.5 and a small ε₂.", "From 0.98 eV to 2.52 eV, ε₁ is negative for one polarisation and positive for another, and that is the widest of several such stretches. But to count as hyperbolic it has to be larger in size than ε₂ in both, and no such range is 0.05 eV wide. Within that stretch it comes nearest at 1.96 eV, where ε is −6.5 + 15i across c and 11 + 8.4i along c.", "The remaining notes are on the crystal's structure and ground state.", "The crystal lies 57 meV per atom above another structure of this formula, a measured one (COD 4311686) in space group Immm.", "Spin–orbit coupling takes the ground state's density of states at the Fermi level from 0.59 to 0.88 per eV per atom. So large a change may come from a sharp peak, and is then unreliable."]}, "run_times": {"this_property": ["r²SCAN+rVV10 single point with independent-particle optics (10 atoms, 160 k-points, 80-point k-mesh for the optics, 187 bands, k·p interpolation between the k-points): 3.5 min on 4 vCPUs (Intel Xeon)."]}}